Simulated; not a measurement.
{"formula": "Gd2Ni2Cu", "space_group": "Immm", "property": "optical response and colour of a metal", "method": {"name": "r²SCAN", "program": "dft", "known_error": "In our tests on 21 metals, its reflectance near 633 nm missed the measured one by 4 percentage points in the median, but by 19 to 28 in copper, TiN and AuAl₂, and in an earlier test by 38 in VN."}, "notes": ["The spectrum is that of independent particles, without local fields or spin–orbit coupling. The free electrons' damping isn't calculated, but taken as 0.1 eV. The transitions between bands are smeared by 0.1 eV, and their lifetimes, which would smooth peaks and dips, are left out.", "A reflectance is a flat surface's at normal incidence, and the colour is that of its mirror reflection in daylight. They and ε are means over polarisations. The film is free-standing and has that mean ε, and the sunlight is AM1.5G. The sphere is far smaller than the wavelength, and a value for a range is a mean over photon energy.", "r²SCAN puts the filled d bands of Cu too high, so any transitions from them begin too low, in a true metal by some tenths of an eV. These are the figures of the magnetic order that is given, and can change much with that order. The plasma energy and colour can be far off if the moments are false. r²SCAN misplaces the f levels of Gd, so the transitions from or to them are unreliable.", "The lowest plasmon is taken as the first energy at which ε₁ rises through zero with an ε₂ under 2, or under 5 if that zero is sharp. The strongest peak of energy loss can lie far higher. Over 8 eV ε₁ often grazes zero, so the plasmon can be many eV wide, and another zero could have counted. Its energy hasn't been tested against measurement.", "The remaining notes are on the crystal's structure and ground state.", "r²SCAN can choose the wrong magnetic order in a metal."], "caution": "The crystal's structure or ground state is in some doubt; see the notes after the results.", "structure": {"cell": {"a": 4.204, "b": 5.216, "c": 8.199}, "sites": [["Gd", "4i", 0, 0, 0.3016], ["Ni", "4g", 0, 0.2574, 0], ["Cu", "2b", 0, 0.5, 0.5]], "relaxed_in": "r²SCAN", "starting_structure": "a guess, made by putting other elements into another crystal's structure, and relaxing or resizing it with learned potentials"}, "values": {"unscreened_plasma_energy_of_free_electrons_eV": 3.82, "least_unscreened_plasma_energy_over_polarisations_eV": 3.37, "polarisation_of_plasmon_and_onset": "along a", "lowest_plasmon_eV": 12.89, "interband_onset_eV": null, "reflectance_percent": {"450 nm": 55, "550 nm": 54, "633 nm": 55, "650 nm": 55}, "permittivity_at_633_nm": {"ε1": -1.3, "ε2": 21}, "interband_ε2": {"0.5 eV": 49, "0.75 eV": 40, "1 eV": 33, "1.25 eV": 27, "1.5 eV": 23, "2 eV": 20, "3 eV": 14, "5 eV": 6.0}, "plasmonic_quality_−ε1/ε2_at_633_nm": 0.06, "colour_CIELAB": {"L*": 79, "a*": 1, "b*": -1, "C*": 1}, "sunlight_absorbed_by_an_opaque_piece_percent": 42, "daylight_through_a_10_nm_film_percent": 23, "width_of_hyperbolic_range_eV": 0.0, "absorption_of_a_small_sphere_in_water_um2_per_um3": {"400 to 700 nm": 15, "700 to 1350 nm": 5.4}, "mean_interband_ε2_from_800_to_2500_nm": 33}, "ground_state": {"method": "r²SCAN", "program": "dft", "energy_above_hull_meV_per_atom": 0, "magnetic_order": "ferromagnetic", "kind_of_order_is_decided_in_this_method": false}, "notes_on_the_results": {"notes": ["The free electrons' plasma energy is 3.82 eV (4.6 along a, 3.4 along b and 3.4 along c). The plasmon is given for light polarised along a, where the crystal conducts best. With the transitions between bands, the lowest plasmon lies at 12.89 eV, where that polarisation's ε₁ rises through zero and ε₂, with the free electrons' part, is 0.91.", "For light polarised along a, the ε₂ of the transitions between bands is already over 1 at 0.3 eV, the lowest energy that is looked at, so no onset is given. A clear window, in which it stays under 1 just above the plasmon, is looked for only where the plasmon lies under 5 eV.", "At 633 nm, by axis, ε is −3.3 + 18i along a, −4.3 + 28i along b and 3.6 + 18i along c. Depending on the polarisation, it reflects 56% along a, 62% along b and 49% along c, a contrast of 13 points.", "The absorption of a small sphere of it in water has no strong, clear peak between 0.5 and 5 eV, but rises to 91 μm² per μm³ by 5 eV. The sphere's plasmon needs ε₁ near −3.5 and a small ε₂.", "From 0.96 eV to 2.86 eV, ε₁ is negative for one polarisation and positive for another, and that is the widest of several such stretches. But to count as hyperbolic it has to be larger in size than ε₂ in both, and no such range is 0.05 eV wide. Within that stretch it comes nearest at 2.41 eV, where ε is −3.3 + 15i along a, −5.4 + 20i along b and 5.3 + 20i along c.", "The remaining notes are on the crystal's structure and ground state.", "The magnetic order is undecided, since the lowest states are too close to rank with confidence."]}, "run_times": {"this_property": ["r²SCAN single point with independent-particle optics (5 atoms, 960 k-points, 240-point k-mesh for the optics, 116 bands, k·p interpolation between the k-points, spin-polarised): 3.5 min on 4 vCPUs (Intel Xeon)."]}}